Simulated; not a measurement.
{"formula": "NbCrPd14", "space_group": "P4/mmm", "property": "Bader charges", "method": {"name": "r²SCAN, with Bader's analysis of the density", "program": "our DFT code", "known_error": "In our tests on over 100 crystals, our DFT code's and VASP's mean charges of an element differed by 0.01 e in the median, and by about 0.3 e at most, in perchlorates, where our DFT code's match a calculation with all the electrons."}, "notes": ["Sites are numbered by element in the order of the structure's list, and are given only where an element's atoms differ by 0.05 e or more.", "A Bader charge is not an oxidation state: in a salt it's usually smaller, and in an alloy it also counts how the atoms share the space.", "Our own script averages the atoms' charges, and gives any maximum of the density on a bond between two like atoms of a non-metal or metalloid to those atoms.", "Electrons between the atoms, as in an electride, count as an atom's unless the density has a maximum there.", "The remaining notes are on the crystal's structure and ground state.", "r²SCAN puts the magnetic metals Cr, Fe and Co too low in energy beside many of their compounds, so one that has been made can seem unstable, most of all where that element is among its competing phases.", "r²SCAN can give a metal moments that are too large, or that the real one lacks, and can choose the wrong order."], "values": {"mean_charges_e": {"Nb": 1.58, "Cr": 1.05, "Pd": -0.19}, "charges_of_unlike_sites_e": {"Pd1": -0.03, "Pd2": -0.07, "Pd3": -0.05, "Pd4": -0.33, "Pd5": -0.22}, "mean_basin_volumes_Å3": {"Nb": 12.3, "Cr": 10.5, "Pd": 15.5}}, "structure": {"cell": {"a": 5.543, "c": 7.799}, "sites": [["Nb", "1a", 0, 0, 0], ["Cr", "1c", 0.5, 0.5, 0], ["Pd", "1b", 0, 0, 0.5], ["Pd", "1d", 0.5, 0.5, 0.5], ["Pd", "2e", 0, 0.5, 0.5], ["Pd", "2f", 0, 0.5, 0], ["Pd", "8r", 0.2493, 0.2493, 0.2436]], "relaxed_in": "r²SCAN", "starting_structure": "a calculated one from the Alexandria database"}, "ground_state": {"method": "r²SCAN", "program": "our DFT code", "energy_above_hull_meV_per_atom": 25, "magnetic_order": "antiferromagnetic"}, "run_times": {"this_property": ["Our DFT code, r²SCAN single point with Bader charges (32 atoms, 324 k-points, spin-polarised): 62 s on 16 vCPUs (AMD EPYC)."]}}